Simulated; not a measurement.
{"formula": "C9H9BrO", "space_group": "P2_1/c", "property": "spin–orbit splittings at the band edges", "method": {"name": "r²SCAN with spin–orbit coupling", "program": "dft", "known_error": "In our tests on 11 semiconductors with no atom heavier than tellurium, r²SCAN's split-off energies were typically 5% under the measured ones (in Carrier and Wei, arXiv:cond-mat/0403409), while its gaps are usually too narrow, and its spin splittings have had only one test against measurement (Sakano et al., arXiv:1205.3005)."}, "notes": ["The bands, and so the gap, were made self-consistent with spin–orbit coupling, with no atom moved.", "The crystal has an inversion, which with time reversal keeps every level twofold, so no band's spins are split.", "Coordinates of k are in the reciprocal axes of the conventional cell.", "The remaining notes are on the crystal's structure and ground state.", "In a crystal of molecules, the gap in r²SCAN+rVV10 was typically 35 to 45% narrower than by G₀W₀ in our tests."], "values": {"r²SCAN_gap_without_the_coupling_eV": 4.2, "r²SCAN_gap_with_the_coupling_eV": 4.2, "valence_top_at": "zone-boundary point k = (0.5, 0.5, 0)", "conduction_bottom_at": "near k = (0.46, 0, 0)", "valence_spin_splitting_meV": 0, "valence_spin_splitting_coefficient_α_eV_Å": 0, "conduction_spin_splitting_meV": 0, "conduction_spin_splitting_coefficient_α_eV_Å": 0}, "structure": {"cell": {"a": 11.906, "b": 4.87, "c": 15.872, "beta": 120.76}, "sites": [["C", "4e", 0.1076, 0.0577, 0.1369], ["C", "4e", 0.1198, 0.717, 0.2691], ["C", "4e", 0.171, 0.5865, 0.7346], ["C", "4e", 0.201, 0.6035, 0.3616], ["C", "4e", 0.2287, 0.1377, 0.1326], ["C", "4e", 0.3013, 0.5057, 0.7921], ["C", "4e", 0.3318, 0.6813, 0.4179], ["C", "4e", 0.333, 0.2078, 0.2386], ["C", "4e", 0.3836, 0.6227, 0.883], ["H", "4e", 0.0191, 0.6496, 0.2245], ["H", "4e", 0.0402, 0.5739, 0.5763], ["H", "4e", 0.0544, 0.2417, 0.1367], ["H", "4e", 0.1635, 0.052, 0.8897], ["H", "4e", 0.2633, 0.5345, 0.6081], ["H", "4e", 0.3157, 0.0854, 0.7573], ["H", "4e", 0.3935, 0.587, 0.4891], ["H", "4e", 0.4859, 0.565, 0.9247], ["H", "4e", 0.4911, 0.1286, 0.7509], ["O", "4e", 0.4627, 0.1882, 0.2593], ["Br", "4e", 0.2005, 0.0681, 0.539]], "relaxed_in": "r²SCAN+rVV10", "starting_structure": "a measured one from the Crystallography Open Database"}, "ground_state": {"method": "r²SCAN+rVV10", "program": "dft", "energy_above_hull_meV_per_atom": 163, "magnetic_order": "none"}, "notes_on_the_results": {"notes": ["Without the coupling, neither edge is a threefold level that lies clear of the other bands, so no split-off energy is given.", "The remaining notes are on the crystal's structure and ground state.", "Its volume ends 7% smaller than in the measured structure from which it began. The calculation leaves out thermal and zero-point expansion."]}, "run_times": {"this_property": ["r²SCAN single point, 2 runs (80 atoms): 15 s (16 k-points) and 29 s (48 k-points) on 16 vCPUs (Intel Xeon).", "r²SCAN single point with band energies, 2 runs (80 atoms, 16 k-points): 30 s (bands at 36 k-points) and 44 s (bands at 45 k-points) on 16 vCPUs (Intel Xeon).", "r²SCAN+SOC single point with band energies (80 atoms, 16 k-points, with a search for the band edges over many further k-points): 77 s on 16 vCPUs (Intel Xeon).", "Together these used 52 vCPU-minutes."]}}